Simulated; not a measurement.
{"property": "binding of a point defect to a dislocation", "host": "GaP", "host_structure": "zinc-blende", "dislocation": "90° Shockley partial", "burgers_vector": "1/6⟨112⟩, 2.23 Å long", "line": "⟨110⟩", "glide_plane": "{111}", "core": "Ga core", "form": "glide set, with the double-period reconstruction", "defect": "interstitial F", "series": ["Interstitials at the 90° Shockley partial (Ga core; double period) in GaP, by defect", "Interstitial F at the dislocations of GaP, by dislocation"], "definition": "The defect's energy in the perfect crystal less that at its best place found at the core, each over the same cell without it, so that a positive value means attraction. The defect is defined by the atoms added and removed, and may take any shape. The main value has the Fermi level at the middle of each method's own gap, and on each side the charge that HSE06 makes stable there, among those found. The cores' own bands keep their filling.", "cell": "A periodic cell of 576 atoms, 15.4 Å long along the line, has two straight dislocations of opposite sign, joined by a ribbon of intrinsic stacking fault. Each lies 19 Å from the nearest other, and the cell was strained to cancel its mean stress, except along the line. The two cores are chemically unlike, and can carry opposite charges, which shifts each one's electrostatic potential. One dislocation takes the defect.", "method": "Plane-wave PAW DFT in our DFT code, at 0 K, with no vibrations or spin–orbit coupling. Every run has a cutoff of 330 eV (the middle of its fade, and below the program's default for many elements) and Gaussian smearing of 0.01 eV. r²SCAN relaxed the structures, at its own lattice. The values in HSE06 and a dielectric-dependent r²SCAN hybrid (10.7% exact exchange, which is 1/ε∞ in r²SCAN) are single points on those. Each supercell's energy follows our DFT code's search for lower electronic states, magnetic ones included. The reference is a perfect supercell of 576 atoms with the same length along the line. Forces are under 0.02 eV/Å, at the k-point (¼, ¼, ¼). Charged cells have Kumagai and Oba's correction, with r²SCAN's static permittivity (a mean of 11.4), and the two cells are aligned by the potential at the atoms farthest from the cores. A charge counts only where our own test finds its carriers bound to the defect, and not spread through the cell or along a core. A carrier that only a hybrid's own relaxation would trap is missed.", "search": "At the core the learned potential PET-MAD made 96 relaxations, from unlike hollows and other places and from random leaps. At each charge of the main search another learned potential relaxed 76 starts. DFT relaxed 21 structures: the lowest of those, and at other charges its own lowest and some with a bond opened, and some for their likeness to the crystal's best. The perfect crystal was searched likewise, with 13 in DFT.", "known_errors": "This kind of calculation missed its small check against measurements. In Si, r²SCAN binds neutral O 44% and neutral B 90% more strongly than measured, and neutral Au 53% more weakly, though measurements average over sites. A weaker check of sites, mostly against images of nitride alloys, passed with 9 of 10: in eight cases in GaN, AlN and diamond (four from one experiment) r²SCAN puts the solute on the observed side of the core, as its size alone would, and in GaN it picks the dislocation that gathers more Al, but not the one that gathers more Mg. Binding energies in other hosts, and the charge levels, are unchecked. In 15 repeats, a cell with 1.8 times the atoms changed r²SCAN's binding by 0.025 eV (3%) on average, and by up to 0.08 eV (20%) for a charged dopant in GaAs. In 5, a longer line changed it by 0.016 eV (1%) on average. In 29 random cases, two searches from different seeds, one twice as wide and neither with exchanges of atoms, gave main values within 0.05 eV in 25. For a vacancy and an interstitial in SiC they differed by 0.6 and 0.7 eV (19 and 66%). In 6 cases the energy at some charge differed by over 0.1 eV, so the other charges and the levels are less sure. On 67 bindings in 14 semiconductors, r²SCAN in VASP differed by 0.024 eV (2%) on average, and at most by 0.18 eV (43%), for Cu in InP. That leaves out five in which VASP ended in another spin state, and those in which it gave no value. In 58 tests of r²SCAN, PBEsol and RPBE on small cells, these settings gave forces within 0.5% of those at 600 eV with the default cores.", "doubts": ["A charged defect's binding here includes the electrostatic potential of a charged line, which depends on the distance to the other core, and in a real crystal on its screening."], "charge": {"at_the_core": 1, "in_the_perfect_crystal": -1}, "binding_energy_eV": {"r²SCAN": 1.44, "HSE06": 1.7, "dielectric-dependent r²SCAN hybrid": 1.61}, "agreement": "All find attraction. They span 0.26 eV, or 16% of their mean size.", "by_charge": {"+3": {"r²SCAN at the core": "2 Ga at 1.87–1.96 Å, 0.0 μB, but not stable while the clean core is neutral, so the core itself may hold these carriers", "r²SCAN in the perfect crystal": "leaves holes in a band"}, "+2": {"r²SCAN at the core": "2 Ga at 1.86–1.96 Å, 1.0 μB, but not stable while the clean core is neutral, so the core itself may hold these carriers", "r²SCAN in the perfect crystal": "not calculated"}, "+1": {"r²SCAN at the core": "2 Ga at 1.87–1.96 Å, 0.0 μB", "r²SCAN in the perfect crystal": "1 P + 1 Ga at 1.68–2.00 Å, 0.0 μB", "binding_eV": {"r²SCAN": 2.87, "HSE06": 2.84}}, "0": {"r²SCAN at the core": "changes the other dislocation's bonds, probably by passing carriers to it", "r²SCAN in the perfect crystal": "2 Ga at 1.89–2.36 Å, 1.0 μB, and metastable, as freeing carriers to a band gains 0.55 eV"}, "−1": {"r²SCAN at the core": "4 Ga at 2.22–2.34 Å, 0.0 μB", "r²SCAN in the perfect crystal": "4 Ga + 6 P at 2.26–2.81 Å, 0.0 μB", "binding_eV": {"r²SCAN": 0.21, "HSE06": 0.2}}}, "charge_levels": {"about": "Transitions between the charges that count, in eV above the perfect crystal's valence edge, so with no shallow, hydrogen-like ones. HSE06 has only the charges that r²SCAN makes stable, or nearly so, in or near its gap, at the core or in the crystal. The core's are given only within the window in which the clean core stays neutral, as judged by the clean array's bands and by opening a bond to trap two carriers.", "r²SCAN": {"crystal's_gap": 1.85, "in_the_perfect_crystal": {"+1/−1": 0.21}, "window": [0.45, 1.27], "at_the_core": "none found", "binding_eV_with_the_Fermi_level_at_the_window's_ends": [2.39, 0.75]}, "HSE06": {"crystal's_gap": 2.23, "in_the_perfect_crystal": {"+1/−1": 0.55}, "window": [0.75, 1.72], "at_the_core": "none found", "binding_eV_with_the_Fermi_level_at_the_window's_ends": [2.44, 0.5]}}, "by_place": {"about": "r²SCAN's binding at each unlike place that it relaxed, with the charge +1 there and in the perfect crystal.", "columns": ["x from the core's middle (Å)", "y", "the clean site's volume (% over the crystal's)", "nearest atoms", "binding (eV)"], "rows": [[1.6, 0.3, 1.1, "2 Ga at 1.87–1.96 Å", 2.87], [-1.7, 0.4, 1.0, "2 Ga at 1.86–1.96 Å", 2.86], [-1.4, -2.5, 5.0, "1 P at 1.69 Å", 1.2]]}, "structures_in_r²SCAN": {"about": "Of the main states. Atoms are given in Å from the guest, with z along the line, and at the core y normal to {111}. The crystal's nearest neighbours are 2.36 Å apart. An interstitial's clean site is the six nearest atoms of the clean cell. A Löwdin charge depends on its basis, and suits only a comparison of the two places.", "clean_core": {"period_ang": 7.71, "in_7.71_ang_of_line": {"rings_of_3_4_5_or_7_atoms": {"5": 4, "7": 8}, "atoms_without_their_four_usual_neighbours": {"Ga bonded to 1 Ga and 3 P": 4}}, "shortest_and_longest_bonds_ang": {"Ga–P": [2.31, 2.51], "Ga–Ga": [2.46, 2.46]}, "least_and_greatest_bond_angle_deg": [93, 137]}, "at_the_core": {"ang_from_the_core's_middle": 1.6, "side": "level with its middle", "clean_site's_Voronoi_volume_percent_over_the_crystal's": 1.1, "electron's_potential_energy_at_the_clean_site_over_the_far_atoms'_eV": 0.57, "nearest_atoms": "2 Ga at 1.87–1.96 Å", "host_atoms_that_moved_over_0.3_bonds": 0, "Lowdin_charge_e": -0.45, "moment_added_to_the_cell_muB": 0.0, "charge_correction_eV": 0.07, "atoms": ["F 0.00 0.00 0.00", "Ga 1.77 0.47 -0.37", "Ga -1.56 0.41 1.11", "P -2.56 -0.55 -0.75", "P 2.49 -0.56 1.56", "P 1.61 2.77 -0.48", "P -0.91 -0.53 3.17", "P 2.35 -0.54 -2.37", "Ga -1.84 -2.83 -0.53", "P -1.70 2.72 1.39", "Ga 1.31 0.26 3.42", "Ga 1.90 -2.88 1.44", "Ga -2.29 0.43 -2.96", "Ga 0.51 3.47 1.47", "P -0.46 -3.58 1.35", "P -1.71 2.67 -2.47", "Ga 1.89 -2.88 -2.35", "Ga 0.49 3.42 -2.45"]}, "in_the_perfect_crystal": {"nearest_atoms": "4 Ga + 6 P at 2.26–2.81 Å", "host_atoms_that_moved_over_0.3_bonds": 0, "Lowdin_charge_e": -0.51, "moment_added_to_the_cell_muB": 0.0, "charge_correction_eV": 0.07, "atoms": ["F 0.00 0.00 0.00", "Ga 1.06 -0.75 -1.84", "Ga 1.07 -0.75 1.85", "Ga 0.00 2.26 0.00", "Ga -2.13 -0.75 0.00", "P 1.15 1.62 -1.98", "P -1.15 -1.62 -1.98", "P 1.15 1.62 1.98", "P -1.15 -1.62 1.98", "P 2.29 -1.62 0.00", "P -2.29 1.62 0.00"]}}, "run_times": ["r²SCAN relaxation of the host alone in the dipole's cell, with a search for lower electronic states, in our DFT code (576 atoms): 44 s on one H200.", "a search of a defect's sites and shapes, with the learned potential PET-MAD, 2 runs (576 atoms): 433 to 636 s each on 16 vCPUs (AMD EPYC 9755).", "r²SCAN relaxation of the defect in the dipole's cell, with a search for lower electronic states, in our DFT code, 21 runs (577 atoms): 42 to 133 s each on one H100.", "relaxations with a learned potential, and not DFT, 10 runs (577 atoms): 9 to 22 s each on one shared H100.", "r²SCAN relaxation of the host after the guest has left, in the dipole's cell, with a search for lower electronic states, in our DFT code (576 atoms): 63 s on one H100.", "HSE06 single point of the defect in the dipole's cell, with a search for lower electronic states, in our DFT code, 4 runs (577 atoms): 96 to 98 s each on one H100.", "HSE06 single point of the host alone in the dipole's cell, with a search for lower electronic states, in our DFT code (576 atoms): 79 s on one H200.", "r²SCAN relaxation of carriers that the clean core traps, in the dipole's cell, with a search for lower electronic states, in our DFT code, 2 runs (576 atoms): 54 to 75 s each on one H200.", "HSE06 single point of carriers that the clean core traps, in the dipole's cell, with a search for lower electronic states, in our DFT code (576 atoms): 81 s on one H200.", "dielectric-dependent r²SCAN hybrid single point of the defect in the dipole's cell, with a search for lower electronic states, in our DFT code (577 atoms): 122 s on one H100.", "dielectric-dependent r²SCAN hybrid single point of the host alone in the dipole's cell, with a search for lower electronic states, in our DFT code (576 atoms): 105 s on one H200.", "r²SCAN relaxation of the host alone in the perfect supercell, with a search for lower electronic states, in our DFT code (576 atoms): 35 s on one H200.", "r²SCAN relaxation of the defect in the perfect supercell, with a search for lower electronic states, in our DFT code, 13 runs (577 atoms): 39 to 131 s each on one H100.", "HSE06 single point of the defect in the perfect supercell, with a search for lower electronic states, in our DFT code, 2 runs (577 atoms): 90 to 102 s each on one H100.", "HSE06 single point of the host alone in the perfect supercell, with a search for lower electronic states, in our DFT code (576 atoms): 79 s on one H200.", "dielectric-dependent r²SCAN hybrid single point of the defect in the perfect supercell, with a search for lower electronic states, in our DFT code (577 atoms): 122 s on one H100.", "dielectric-dependent r²SCAN hybrid single point of the host alone in the perfect supercell, with a search for lower electronic states, in our DFT code (576 atoms): 112 s on one H200."]}